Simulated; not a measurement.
{"formula": "K2VF5·H2O", "space_group": "C2/c", "property": "a calculation that gave no result", "of": {"calculation": "the electrons' response", "settings": {"functional": "hse06"}}, "method": {"name": "the electrons' response in HSE06, for the crystal as relaxed in r²SCAN+U (U = 1 eV on V)", "program": "dft"}, "notes": ["The remaining notes are on the crystal's structure and ground state.", "In our tests on five chlorides and bromides, the gap in r²SCAN with a U was up to 1.5 eV too narrow. We have tested no fluoride, whose gap may be several eV too narrow.", "r²SCAN+U can choose the wrong magnetic order, or give one to a crystal that really has none."], "caution": "The crystal's structure or ground state is in some doubt; see the notes after the results.", "structure": {"cell": {"a": 9.617, "b": 7.991, "c": 7.845, "beta": 98.14}, "sites": [["K", "8f", 0.1994, 0.0047, 0.0367], ["V", "4e", 0, 0.2977, 0.25], ["O", "4e", 0, 0.5587, 0.25], ["H", "8f", 0.0297, 0.3729, 0.6574], ["F", "4e", 0, 0.0501, 0.25], ["F", "8f", 0.0807, 0.2958, 0.4893], ["F", "8f", 0.1846, 0.3036, 0.1865]], "relaxed_in": "r²SCAN+U (U = 1 eV on V)", "starting_structure": "a measured one from the Crystallography Open Database"}, "ground_state": {"method": "r²SCAN+U", "program": "dft", "energy_above_hull_meV_per_atom": 0, "magnetic_order": "ferromagnetic", "kind_of_order_is_decided_in_this_method": false}, "notes_on_the_results": {"notes": ["The electrons, or their response, did not reach self-consistency.", "The remaining notes are on the crystal's structure and ground state.", "The magnetic order is undecided, since the lowest states are too close to rank with confidence."]}, "run_times": {"this_calculation": ["HSE06 single point (22 atoms, 18 k-points, spin-polarised): 2.5 min on 16 vCPUs (AMD EPYC).", "HSE06 DFPT permittivity and Born charges with their ground state, stopped by an error, 2 runs (22 atoms, 18 k-points, spin-polarised): 5.3 to 6.3 min each on 32 vCPUs (AMD EPYC).", "Together these used 6.9 vCPU-hours."]}}